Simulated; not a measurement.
{"step": "Al(N(CH3)2)3* → Al(N(CH3)2)2* + N(CH3)2*", "covered_by": "Sc*, 21 in the cell, or 10.3 a nm²", "face": "Al₃Sc(111)", "about": "Part of a network of reactions for the thermal atomic layer deposition of Al3Sc on itself. The slab was cut from the crystal at rev-vdW-DF2's lattice (a = 4.094 Å), and is 7.3 Å thick, with its lowest 50% of atoms held and Al and Sc outermost. In rev-vdW-DF2 it had the lowest surface energy of 9 endings of 5 low-index faces that aren't polar, each in its smallest cell, at chemical potentials midway between those of the film's equilibria with its two neighbouring solids. In rev-vdW-DF2's tests of this slab with Cl, CO and an adatom, a finer k-mesh than the energies' moved an energy of adsorption by up to 0.03 eV (2.3%), a wider cell (where the site was the same) by 0.04 eV (2.8%), and more held layers by 0.11 eV (7.6%), where the percentages are of those energies' mean size.", "method": "Plane-wave PAW DFT in our DFT code. rev-vdW-DF2 made the structures and vibrations, from starts that learned potentials proposed, and r²SCAN+rVV10, optB88-vdW and RPBE are single points on those structures. optB88-vdW is close kin to rev-vdW-DF2, so their agreement shows little. RPBE has no dispersion, so it binds large fragments too weakly, to the slab and to each other. A star marks what is adsorbed. Energies are electronic, with no zero-point energy unless they say so. PET-MAD ran with D3 dispersion. The slab is Al84Sc28, with its lowest 56 atoms held, in a cell of 2.03 nm² by 27.5 Å, with a dipole correction. Its k-mesh is 2×2 shifted for structures and 2×2 shifted for energies, which are extrapolated from a Gaussian smearing of 0.2 eV. Each energy had a search for lower electronic states. rev-vdW-DF2's also tested for a magnet, and the other methods have spin only where it found one. But r²SCAN+rVV10, which favours magnets, was tried with spin on this layer in any case. In a bond or a structure the slab's atoms are marked (s) and the layer's (l), and z is from the slab's highest atom under the layer alone. Atoms count as bonded within 1.22 times the sum of their covalent radii plus 0.1 Å, and hollows of different stacking aren't told apart. Wavenumbers are with the slab held still, so by the reduced mass the stretch of a bond to one of its atoms is too low, by up to about half where that atom is much the lighter. The layer is held still too, so the stretch of a heavy atom's bond to one of its light atoms can be several times too low. The layer serves as the surface. Its atoms stay near their places in the lowest arrangement found in which all touch the slab, and none of the slab's moves by over about 1.8 Å. Each energy is taken against that layer alone. Whatever the equation names is added to the whole layer. Whether such a layer would form, or last at a process's temperature, isn't tested here. Each reactant and product is at its lowest found, in a cell of its own with the whole layer.", "the_layer_alone_in_rev-vdW-DF2": {"copies_by_their_bonds": {"Sc to 3 Al": 14, "Sc to 1 Sc": 7}, "contacts_of_bonding_length_between_copies": {"Sc–Sc": 63}}, "search": "The learned potential PET-MAD began 18 scans and 40 guesses with the bonds half made, and refined the lowest. DFT tried 3 of its lowest paths, and a lower one may exist. Moves between sites are taken to be faster than the step.", "known_errors": ["Against 15 barriers of small molecules on Ru, Rh, Ir and NiAl, derived from measurements (three are those of functionals that match molecular beams, one of them RPBE), the mean absolute error was 0.41 eV (46% of the mean size) in rev-vdW-DF2, 0.50 (55%) in r²SCAN+rVV10, 0.35 (39%) in optB88-vdW and 0.16 (18%) in RPBE. On average rev-vdW-DF2 put the 7 from the gas 0.56 eV (77%) too low, the 5 splittings on the surface 0.29 eV (31%) too low and the 3 recombinations 0.28 eV (22%) too high. In rev-vdW-DF2, 29 differences between them of over 0.2 eV (0.87 on average) were 58% off, and 86% had the right sign. So rev-vdW-DF2 missed our pass mark (0.2 eV and 25%, with differences under 50% off and 85% right in sign). RPBE met it. Trends between faces are barely tested. No measured case had a halogen, a precursor or a large ligand, or was on Mo or a silicide.", "In all 26 whole reactions that were checked against tabulated enthalpies (of metal halides, carbonyls and RuO₄), all four methods put the way from the gaseous precursor to the film too far uphill, by a mean 1.6 to 1.9 eV a molecule (47% to 57% of the mean size). Their spread doesn't show this error, and how it's shared among the steps is unknown.", "That check is of clean faces. Among spectators only two values were checked, water's binding among O on Ru and CO's barrier to burning among O on Rh (with 0.44 of a layer, against the measured 0.5), and the mean absolute error was 0.18 eV (20% of the mean size) in rev-vdW-DF2, 0.33 (37%) in r²SCAN+rVV10, 0.18 (21%) in optB88-vdW and 0.27 (30%) in RPBE. These are too few for a pass.", "A lower arrangement may exist. A fragment that is no step's reactant has seldom had such a start.", "Of 161 random states and tops on covered faces, a search twice as long from another seed found one lower by over 0.1 eV for 29 (18%), by 1.12 eV at most, and only a higher one for 25. It found one for 1 of the 2 that had none.", "In 14 random cases with no spin in the narrower cells, VASP's r²SCAN+rVV10 gave the saddles' heights over their two ends within 0.008 eV of this program's on average (1.0% of their mean size), and 0.04 eV at worst."], "outcome": "The top is a saddle that was converged on DFT's forces, with a negative curvature along its mode. DFT relaxations from its two sides gave the structures before and after it. Those could stop at 0.05 eV/Å, so either may be a shelf and no true minimum.", "top_above_the_reactants_eV": {"covered": {"rev-vdW-DF2": 0.22, "r²SCAN+rVV10": 0.28, "optB88-vdW": 0.22, "RPBE": 0.07, "range": "0.21 eV, 106% of their mean size (0.06 eV without RPBE)"}, "clean": {"rev-vdW-DF2": 0.49, "r²SCAN+rVV10": 0.51, "optB88-vdW": 0.54, "RPBE": 0.57}}, "top_above_the_free_molecule_eV": {"covered": {"rev-vdW-DF2": -3.59, "r²SCAN+rVV10": -3.88, "optB88-vdW": -3.68, "RPBE": -2.39, "range": "1.49 eV, 44% of their mean size (0.29 eV without RPBE)", "signs": "agree"}, "clean": {"rev-vdW-DF2": -1.54, "r²SCAN+rVV10": -1.62, "optB88-vdW": -1.59, "RPBE": 0.25}}, "rise_of_the_top_from_the_clean_face_eV": {"rev-vdW-DF2": -2.05, "r²SCAN+rVV10": -2.26, "optB88-vdW": -2.09, "RPBE": -2.63, "range": "0.58 eV, 26% of their mean size (0.21 eV without RPBE)", "signs": "agree"}, "rates": {"about": "By transition-state theory, at kT/h over the highest in free energy of the top and the two sides, with no tunnelling, diffusion or count of equivalent paths. Where two fragments meet, a constant is per site, and is to be multiplied by both coverages. The adsorbate's atoms vibrate harmonically on a rigid slab, with imaginary modes and those under 50 cm⁻¹ raised to that, which understates the entropy of what is loosely bound. They leave out the layer's own vibrations and the entropy of its arrangements. The products apart have no energy here, so no rise to them is counted.", "°C": [200, 300, 400], "forward": {"rev-vdW-DF2_zero_point_change_to_the_top_eV": -0.03, "rev-vdW-DF2_prefactor_over_the_top_at_300_°C_per_s": "4.5e+12", "log10_rate_constant_per_s": {"rev-vdW-DF2": [10.6, 11.0, 11.2], "r²SCAN+rVV10": [9.9, 10.4, 10.8], "optB88-vdW": [10.5, 10.9, 11.2], "RPBE": [12.1, 12.2, 12.3], "range": [2.2, 1.8, 1.5], "range_without_RPBE": [0.7, 0.6, 0.4]}}, "from_the_gas": {"about": "Of an ideal gas that is trapped at every collision, and then either leaves or takes this step, on 15 sites a nm².", "collisions_per_site_and_s_at_10_Pa": [6400.0, 5800.0, 5400.0], "log10_chance_per_collision": {"rev-vdW-DF2": [0.0, 0.0, 0.0], "r²SCAN+rVV10": [0.0, 0.0, 0.0], "optB88-vdW": [0.0, 0.0, 0.0], "RPBE": [0.0, 0.0, 0.0], "range": [0.0, 0.0, 0.0], "range_without_RPBE": [0.0, 0.0, 0.0]}}}, "in_rev-vdW-DF2": {"apart": {"Al(N(CH3)2)3*": "Al to 4 Sc; C to 1 Sc (×3); N to 1 Sc (×3)"}, "along_the_path": {"before": {"eV_against_the_top_on_the_structures_mesh": -0.22, "parting_Al1–N6_Å": 2.02, "bonded": "Al to 4 Sc; C to 1 Sc (×2); N to 1 Sc (×3)"}, "top": {"eV_against_the_top_on_the_structures_mesh": 0.0, "parting_Al1–N6_Å": 2.67, "bonded": "Al to 4 Sc; C to 1 Sc; N to 1 Sc (×3)"}, "after": {"eV_against_the_top_on_the_structures_mesh": -0.26, "parting_Al1–N6_Å": 3.96, "bonded": "Al to 4 Sc; N to 1 Sc (×3)"}}, "at_the_top": {"bonds_to_the_slab_Å": {"Al1–Sc(l)": [2.75, 2.97, 2.98, 3.01], "C2–Sc(l)": [2.69], "N6–Sc(l)": [2.06], "N15–Sc(l)": [2.24], "N24–Sc(l)": [2.24]}, "own_bonds_Å": {"C2–N6": 1.46, "N6–C7": 1.46, "Al1–N15": 1.99, "C11–N15": 1.47, "N15–C16": 1.47, "Al1–N24": 1.99, "C20–N24": 1.47, "N24–C25": 1.47}, "bader_charge_e": -1.89, "bader_charges_e": {"Al1": 0.49, "C2": 0.28, "N6": -1.22, "C7": 0.35, "C11": 0.3, "N15": -1.37, "C16": 0.29, "C20": 0.29, "N24": -1.37, "C25": 0.28}, "work_function_eV": {"the_layer_alone": 3.72, "with_it": 3.18}, "wavenumbers_cm-1": "125i 50 64 71 83 87 101 121 132 135 154 182 188 190 204 218 227 246 269 286 300 319 333 342 356 366 423 476 494 497 875 880 885 1021 1025 1039 1057 1062 1068 1103 1104 1108 1126 1129 1132 1196 1198 1201 1379 1380 1383 1392 1401 1406 1409 1410 1417 1425 1431 1438 1445 1445 1450 1456 1461 1470 2748 2844 2851 2864 2865 2869 2877 2895 2899 2907 2910 2917 2920 2954 2962 3002 3011 3047", "structure_Å": "Al1 0.00 0.00 4.77; C2 -1.14 -3.17 6.05; H3 -0.39 -3.16 6.87; H4 -1.95 -3.87 6.35; H5 -0.63 -3.63 5.17; N6 -1.67 -1.85 5.73; C7 -2.48 -1.35 6.82; H8 -3.17 -2.14 7.19; H9 -3.11 -0.51 6.49; H10 -1.88 -1.02 7.69; C11 1.88 -1.77 6.25; H12 1.45 -1.73 7.27; H13 2.95 -2.06 6.35; H14 1.38 -2.56 5.68; N15 1.76 -0.48 5.55; C16 2.64 0.50 6.21; H17 2.71 1.42 5.61; H18 3.66 0.10 6.32; H19 2.28 0.77 7.22; C20 0.18 2.65 6.25; H21 1.16 2.72 5.76; H22 -0.26 3.66 6.25; H23 0.32 2.35 7.31; N24 -0.69 1.70 5.53; C25 -2.06 1.85 6.04; H26 -2.75 1.21 5.46; H27 -2.14 1.58 7.11; H28 -2.41 2.90 5.95; Sc(l) -0.12 -0.17 2.03; Sc(l) -1.02 2.46 3.45; Sc(l) 2.59 -0.71 3.48; Sc(l) -1.87 -2.10 3.69"}}, "doubts": ["Some of these results are doubtful; see the notes after them."], "notes_on_the_results": {"doubts": ["Al(N(CH3)2)3* moves an atom of the slab or the layer by 0.87 Å, so it doesn't simply lie on the face as that was cut.", "Al(N(CH3)2)3* has a moment in r²SCAN+rVV10 that differs from rev-vdW-DF2's by over 2 μB, so that energy may include the slab's own magnetism.", "The top moves an atom of the slab or the layer by 1.06 Å, so it doesn't simply lie on the face as that was cut.", "The top has a moment in r²SCAN+rVV10 that differs from rev-vdW-DF2's by over 2 μB, so that energy may include the slab's own magnetism.", "The layer alone has a moment in r²SCAN+rVV10 that differs from rev-vdW-DF2's by over 2 μB, so that energy may include the slab's own magnetism."]}, "run_times": ["a search for a fragment's layers with the learned potential PET-MAD (147 atoms): 5,693 s on 16 vCPUs (Intel Xeon).", "anneals by molecular dynamics, and relaxations with a learned potential, and not DFT (133 atoms): 142 s on one shared H100.", "relaxations with a learned potential, and not DFT (133 atoms): 1 s on one shared H100.", "rev-vdW-DF2 relaxation of a slab in our DFT code, 5 runs (133 atoms): 166 to 1,219 s each on 16 vCPUs (AMD EPYC, Intel Xeon).", "rev-vdW-DF2 single point on a slab in our DFT code, with a search for lower electronic states, 4 runs (133 to 161 atoms): 81 to 1,103 s each on 16 vCPUs (Intel Xeon).", "a search for a fragment's poses with the learned potential PET-MAD (161 atoms): 2,984 s on 16 vCPUs (Intel Xeon).", "a search for a step's saddles with the learned potential PET-MAD (161 atoms): 1,923 s on 16 vCPUs (Intel Xeon).", "rev-vdW-DF2 search for a saddle and its ends in our DFT code, with the learned potential PET-MAD choosing the steps (161 atoms): 2,881 s on 16 vCPUs (AMD EPYC).", "r²SCAN+rVV10 single point on a slab in our DFT code, with a search for lower electronic states, 4 runs (133 to 161 atoms): 181 to 2,388 s each on 16 vCPUs (AMD EPYC, Intel Xeon).", "optB88-vdW single point on a slab in our DFT code, with a search for lower electronic states, 2 runs (133 to 161 atoms): 54 to 197 s each on 16 vCPUs (AMD EPYC, Intel Xeon).", "RPBE single point on a slab in our DFT code, with a search for lower electronic states, 2 runs (133 to 161 atoms): 50 to 66 s each on 16 vCPUs (AMD EPYC, Intel Xeon).", "rev-vdW-DF2 force constants of an adsorbate by finite differences in our DFT code, 5 runs (161 atoms): 1,182 to 5,268 s each on 16 vCPUs (AMD EPYC, Intel Xeon)."]}